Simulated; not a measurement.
{"formula": "MnFePt4Ga2", "space_group": "P4/mmm", "property": "magnetic moments under pressure", "method": {"name": "r²SCAN, from cells of slightly less and more volume with the shape and atoms relaxed, at 0 K", "program": "dft", "known_error": "In our tests of r²SCAN on three strongly magnetic metals, the net moment's fall with pressure was within 12% of the measured one in two of them, but three times too small in YFe₂, and in 29 crystals whose d ln m/d ln V was 1 or more, another meta-GGA found no magnetic order in half, and typically differed by a factor of two in the rest."}, "notes": ["The values leave out spin–orbit coupling.", "The remaining notes are on the crystal's structure and ground state.", "r²SCAN puts the magnetic metals Cr, Fe and Co too low in energy beside many of their compounds, so one that has been made can seem unstable, most of all where that element is among its competing phases.", "r²SCAN can give a metal moments that are too large, or that the real one lacks, and can choose the wrong order."], "caution": "Some of these results are doubtful; see the notes after them.", "structure": {"cell": {"a": 3.964, "c": 7.352}, "sites": [["Mn", "1a", 0, 0, 0], ["Fe", "1d", 0.5, 0.5, 0.5], ["Pt", "4i", 0, 0.5, 0.2512], ["Ga", "1b", 0, 0, 0.5], ["Ga", "1c", 0.5, 0.5, 0]], "relaxed_in": "r²SCAN", "starting_structure": "a calculated one from the Open Quantum Materials Database"}, "values": {"log_moment_slope_with_log_volume": 0.39, "hydrostatic_bulk_modulus_GPa": 200}, "ground_state": {"method": "r²SCAN", "program": "dft", "energy_above_hull_meV_per_atom": 47, "magnetic_order": "ferromagnetic", "kind_of_order_is_decided_in_this_method": false}, "notes_on_the_results": {"notes": ["With 2% less and more volume (steps of 0.02 in ln V), and the shape and atoms relaxed, in the same magnetic order, the pressure changes by +4.21 and −3.80 GPa, which is a bulk modulus of 200 GPa. Each 1% of volume changes a by 0.32% and c by 0.36%.", "The integral of the spin density's size, which is 1.08 μB per atom, changes by −0.80% when squeezed and by +0.76% when stretched, so d ln m/d ln V is 0.39. The net moment changes by −0.060 and +0.057 μB per formula unit.", "Its elastic constants didn't settle whether the structure is mechanically stable, and these results are for it with its symmetry kept.", "The remaining notes are on the crystal's structure and ground state.", "The search of magnetic orders also led to another form, with space group P4/mmm and 14.50 Å³ per atom, which is 6 meV per atom lower, and which the energy above the hull doesn't count.", "The magnetic order is undecided, since the lowest states are too close to rank with confidence."]}, "run_times": {"this_property": ["r²SCAN relaxation in a fixed cell, 7 runs (8 atoms, 810 k-points, spin-polarised): from 15 s to 44 s (both of those: 3 steps) on 16 vCPUs, summing to 3.3 min."]}}